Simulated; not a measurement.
{"material": "amorphous As₁₆P₅Se₇₉", "nominal_atomic_percent": {"As": 16.0, "P": 5.0, "Se": 79.0}, "how_its_cells_were_made": "A learned potential (a NEP) cooled 6 melts of about 100 atoms (starting temperature 1200 K) at 0.7 K/ps, under 0.3 GPa, and another, PET-MAD, annealed them. VASP, in r²SCAN+rVV10 without spin, then relaxed each glass's atoms and volume at 0 K. The melts were cooled under a load, which was chosen to bring six trial glasses near their measured densities. So fast a quench leaves more disorder than a real glass has, and the composition may really crystallise or unmix.", "cell": "Number 5 of 6. One cell's values scatter about the glass's.", "atoms_in_the_cell": {"As": 17, "P": 5, "Se": 81}, "structure": {"method": "A learned potential's quench, last relaxed in r²SCAN+rVV10 by our DFT code.", "cubic_cell_side_angstrom": 14.512, "positions_angstrom": {"As": [[4.91, 0.93, 4.37], [2.3, 11.26, 12.09], [4.99, 8.57, 3.09], [4.03, 13.8, 10.32], [13.17, 5.09, 1.66], [3.83, 9.1, 14.3], [1.62, 6.63, 4.02], [10.61, 3.67, 13.4], [13.29, 8.37, 11.38], [4.92, 1.16, 7.84], [14.39, 8.0, 1.42], [7.64, 3.45, 7.61], [1.0, 12.02, 8.32], [13.41, 14.42, 3.85], [9.79, 1.18, 7.35], [8.14, 12.27, 13.45], [9.01, 6.64, 11.67]], "P": [[10.39, 9.15, 9.19], [7.13, 8.37, 9.29], [7.27, 0.09, 1.31], [5.4, 6.59, 1.52], [11.11, 1.81, 5.41]], "Se": [[10.47, 9.49, 13.74], [3.15, 12.45, 5.41], [12.6, 3.2, 10.25], [5.01, 3.38, 13.29], [0.22, 6.01, 0.07], [5.33, 10.17, 1.35], [11.18, 7.65, 3.88], [12.32, 1.11, 11.33], [7.37, 12.76, 7.49], [2.56, 4.72, 10.68], [14.19, 5.34, 7.75], [13.92, 2.85, 2.08], [11.5, 10.27, 7.5], [12.01, 7.53, 9.49], [11.2, 13.88, 7.84], [10.91, 11.38, 4.04], [7.22, 8.49, 4.07], [13.8, 12.31, 11.7], [3.3, 11.85, 9.07], [13.2, 7.6, 5.2], [3.11, 13.73, 1.89], [1.37, 3.28, 12.01], [8.44, 4.55, 12.75], [2.72, 13.62, 12.35], [13.15, 2.07, 6.04], [13.42, 5.21, 5.57], [5.33, 7.08, 13.89], [12.26, 4.74, 12.04], [8.35, 7.91, 2.1], [3.94, 4.96, 1.98], [11.79, 9.46, 2.63], [5.25, 8.27, 8.02], [6.54, 2.66, 3.89], [9.85, 10.35, 5.74], [5.91, 2.92, 9.19], [1.84, 7.8, 6.13], [8.5, 8.25, 13.42], [4.08, 2.53, 6.06], [4.64, 10.64, 5.75], [6.91, 11.3, 5.69], [1.99, 5.8, 7.36], [4.55, 10.23, 12.34], [9.56, 13.48, 9.58], [10.99, 5.3, 0.64], [2.88, 1.06, 9.16], [13.58, 12.74, 5.58], [6.77, 6.65, 10.72], [6.89, 5.49, 6.5], [7.41, 13.31, 11.48], [10.23, 3.49, 4.17], [10.94, 4.39, 7.74], [4.92, 5.96, 7.75], [8.95, 7.83, 7.95], [1.63, 11.25, 14.47], [9.14, 14.19, 0.17], [12.74, 14.36, 0.26], [9.84, 5.24, 5.8], [7.46, 5.74, 1.92], [13.26, 12.81, 1.96], [0.93, 8.18, 10.23], [10.18, 11.44, 12.47], [6.03, 1.28, 12.56], [9.16, 4.26, 9.29], [3.85, 5.6, 4.25], [14.33, 13.53, 9.72], [7.63, 2.27, 1.79], [2.85, 2.96, 13.93], [1.97, 8.55, 2.56], [0.71, 13.97, 6.87], [7.78, 0.24, 6.23], [3.06, 1.34, 2.84], [11.01, 0.29, 3.75], [12.84, 10.54, 10.43], [10.07, 0.52, 11.41], [5.51, 14.41, 14.39], [14.48, 1.4, 0.31], [2.41, 6.94, 11.54], [7.28, 10.34, 10.04], [14.3, 9.8, 14.28], [1.9, 12.43, 3.43], [6.82, 13.34, 2.94]]}}, "density": {"method": "The volume that VASP's r²SCAN+rVV10 gave after the learned potential's quench.", "known_error": "It was about 4% under the measured density in 32 chalcogenide glasses and films.", "g_per_cm3": 4.25}, "thermal_conductivity": {"method": "Calculated by the harmonic theory of Allen and Feldman, in r²SCAN+rVV10 without spin, by our plane-wave PAW DFT code. That relaxed the cell's atoms again at its volume, to 0.003 eV/Å, and found its force constants by perturbation theory, at 300 eV and Γ. They were interpolated to 4×4×4 wavevectors, with the long-ranged forces of the Born charges. A mode's diffusivity sums its couplings to the others by the heat flux, and we gave that sum's delta function a Gaussian's standard deviation of 0.35 meV, which is four spacings of the lower half of the modes. The modes have Bose–Einstein statistics, and the structure is frozen at every temperature. Anharmonicity, the long free paths of sound waves, any electrons' heat and a film's interfaces are left out.", "known_error": "It usually reads low, and it failed its check on changes. For about 35 chalcogenide glasses and films at room temperature, it gave a median of about 0.75 of the measured value, and 0.6 to 1.15 for eight in ten. Most bulk selenides read about 0.7, as did Ge₂Sb₂Te₅, the best-measured film, while one laboratory's films and two Te-rich glasses mostly read high. It followed the changes among bulk Ge–Ga–Se glasses, but among like tellurides it did worse than assuming none. Other temperatures are unchecked, and many such glasses soften or crystallise below 600 K.", "cautions": ["Some of these results are doubtful; see the notes after them."], "at_300_k_w_per_m_k": 0.137, "along_x_y_and_z_at_300_k_w_per_m_k": [0.137, 0.136, 0.14], "by_temperature_w_per_m_k": {"100 K": 0.126, "150 K": 0.133, "200 K": 0.135, "250 K": 0.137, "300 K": 0.137, "400 K": 0.138, "500 K": 0.139, "600 K": 0.139}, "notes_on_the_results": {"cautions": ["In this cell, some interpolated modes away from Γ are imaginary, and are left out."]}}, "dielectric_response": {"method": "Perturbation theory in r²SCAN+rVV10 by our DFT code, on one shifted k-point, with the ions' part from the harmonic modes at Γ. One soft mode can dominate that part in a cell.", "known_error": "These weren't checked against measurements, and defect levels in a quenched cell's gap can inflate them. In 99 chalcogenide cells the electronic constant was a median 6% above that of a method in VASP, and the static one 9%. In this cell, the program warned that the k-points may be too few for this response.", "electronic_dielectric_constant": 8.18, "static_dielectric_constant": 16.1, "mean_born_charges_e": {"As": 1.79, "P": 1.86, "Se": -0.49}}, "run_times": ["r²SCAN+rVV10 relaxation, perturbation theory with a field and Allen–Feldman sums in our DFT code (103 atoms): 1,197 s on 16 vCPUs (AMD EPYC)."]}